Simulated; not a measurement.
{"formula": "TbCoH4", "space_group": "Cmcm", "property": "refractive index and optical absorption", "method": {"name": "r²SCAN by independent particles, moved to HSE06's gap, without excitons, local fields, phonons or spin–orbit coupling", "program": "our DFT code", "known_error": "We have no test on magnets or with 4f electrons held in the core, and in our tests on 54 other crystals with direct gaps over 1.2 eV, it missed the refractive index measured below the gap by 3% on average."}, "notes": ["HSE06 can open a false gap in a magnetic chalcogenide, pnictide or intermetallic compound of V, Cr, Fe, Co or Ni that is really a metal, or make a real gap far too wide: in one of our tests three times the measured one.", "The onsets share the error of HSE06's gap. In our tests on 44 magnetic insulators of 3d metals, HSE06 missed the measured gap, mostly an edge of absorption, by 0.7 eV on average, and was usually too wide.", "The remaining notes are on the crystal's structure and ground state.", "Tb is calculated as trivalent, with its 4f electrons held in the core, so their moment and levels are left out. Its PAW file is pslibrary's, regenerated with an added f projector that was set by agreement with VASP.", "r²SCAN can choose the wrong magnetic order, or give one to a crystal that really has none."], "caution": "Some of these results are doubtful; see the notes after them.", "values": {"refractive_index_at_long_wavelengths": 2.92, "electronic_permittivity": 8.54, "refractive_index_at_589_nm": 3.45, "refractive_index_at_589_nm_by_polarisation": {"along a": 3.29, "along b": 3.48, "along c": 3.59}, "birefringence_at_long_wavelengths": 0.071, "birefringence_at_589_nm": 0.307, "abbe_number": null, "onset_of_direct_absorption_at_1_per_μm_eV": 2.04, "onset_above_band_gap_eV": 0.93, "onset_of_direct_absorption_at_10_per_μm_eV": 2.58, "direct_absorption_at_589_nm_per_μm": 2.4, "efficiency_of_an_ideal_solar_cell_0.5_μm_thick_by_direct_absorption_percent": 10.5}, "structure": {"cell": {"a": 3.594, "b": 11.6, "c": 4.752}, "sites": [["Tb", "4c", 0, 0.3666, 0.25], ["Co", "4c", 0, 0.0965, 0.25], ["H", "4a", 0, 0, 0], ["H", "4c", 0, 0.5917, 0.25], ["H", "8f", 0, 0.1934, 0.0012]], "relaxed_in": "r²SCAN", "starting_structure": "a calculated one from the Alexandria database"}, "ground_state": {"method": "r²SCAN", "program": "our DFT code", "energy_above_hull_meV_per_atom": 0, "magnetic_order_without_4f_moments": "antiferromagnetic"}, "notes_on_the_results": {"notes": ["Every transition is moved up by 1.33 eV, which makes the least direct gap 1.56 eV, as in HSE06. The band gap in HSE06 is 1.11 eV, and without phonons nothing is absorbed between the two.", "The transition across r²SCAN's least direct gap is forbidden or nearly so: its Kane energy 2|p|²/m is under 0.01 eV. The first transition at that point whose mean Kane energy is 1 eV or more lies 0.49 eV higher.", "Direct absorption that is under 1 per μm, but can still matter in a thick piece, begins at the least direct gap of 1.56 eV.", "Some polarisation reaches 1 per μm at 2.01 eV, and at 2.41 eV all of them do, a spread of 0.40 eV. By axis, it is first reached at 2.40 eV along a, 2.12 eV along b and 2.01 eV along c.", "Up to 9 eV, the mean ε₂, smoothed by 0.1 eV, has a peak of 11 at 3.9 eV.", "Light of 589 nm lies above the direct gap, so the index there is the real part of a complex one, which we haven't tested and which can change fast with the wavelength. The mean index rises by 0.3498 from 656 to 486 nm, for an Abbe number of 7.0, which doesn't count, since the crystal absorbs at or near those wavelengths.", "Sunlight (AM1.5G) offers 44.0 mA/cm² above the band gap of 1.11 eV, of which a film 500 nm thick on a mirror, with no reflection at its front, absorbs 14.5 by direct transitions. With only the radiative loss of a perfect absorber with that gap, a film's efficiency would be 10.5%. With so indirect a gap a real film also absorbs with a phonon's help, as silicon does, and could be far more efficient. That is as uncertain as the absorption near the edge.", "The shift exceeds the gap that it corrects, so the strength of the absorption near the edge is uncertain. Where that absorption is strong, the index is uncertain too, even at long wavelengths. In a magnet one shift for all transitions is crude, and those within an ion's own shell, which colour many such crystals, are missing. Its magnetic order, with its orbitals, has less symmetry than the given structure, and so adds to any difference between polarisations. Domains, or warmth, would average that part out. The 4f electrons of Tb are held in the core, so every transition from or to them is missing, and the real crystal can absorb light below these onsets.", "The order of its spins splits polarisations that the given structure makes alike, so the spread of the onsets is unsure, and the birefringence may owe something to that order.", "The remaining notes are on the crystal's structure and ground state.", "Calculated moments can open a gap as narrow as this crystal's in one that is really a metal, as r²SCAN's do in TaSe₂, though a real gap may also be wider."]}, "run_times": {"this_property": ["Our DFT code, HSE06 single point with band energies (24 atoms, 50 k-points, bands at 5 k-points, spin-polarised): 7.5 min on 16 vCPUs (Intel Xeon).", "Our DFT code, r²SCAN single point with independent-particle optics (24 atoms, 504 k-points, 252-point k-mesh for the optics, 157 bands, k·p interpolation between the k-points, spin-polarised): 2.5 min on 16 vCPUs (Intel Xeon).", "Our DFT code, r²SCAN single point with independent-particle optics (24 atoms, 504 k-points, 1 k-point for the optics, 67 empty bands, spin-polarised): 41 s on 16 vCPUs (AMD EPYC).", "Together these used 2.8 vCPU-hours."]}}